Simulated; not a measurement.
{"formula": "AgZnFeF6", "space_group": "P-31c", "property": "phonon spectrum", "method": {"name": "harmonic phonons by finite displacements in r²SCAN+U", "program": "The DFT code for the forces and phonopy 4.13 for the interpolation, with our own scripts for the force constants and sums", "known_error": "In our tests of r²SCAN on magnetic insulators, mostly with a U, the highest optical frequency at Γ, without any longitudinal shift, was typically 1% from the measured one and at worst 35% (17 crystals), and the entropy, which lacks the spins' part, up to 22% too low (4)."}, "notes": ["The force constants are from frozen waves at 6 distinct wavevectors, on a superlattice that is at least 10 Å across.", "Its magnetic state has less symmetry than its space group, as has any distortion that comes with it, which can split modes, and where it makes two kinds of one named point, the softer is listed.", "The LO–TO splitting is from Born charges and ε∞ found by perturbation theory with PBEsol+U, on the crystal as relaxed in PBEsol+U, with a U of 3.5 eV on Fe, so the longitudinal modes and the highest frequency are less sure than the rest.", "The optical frequencies at Γ are without the shift of the longitudinal modes.", "The sums over the modes are given whether or not the crystal survives to each temperature, and leave out anharmonicity, thermal expansion and the spins' part.", "An instability between the calculated wavevectors could be missed, as could a weak one to a uniform strain.", "The Debye temperature is that of a Debye spectrum with the same mean frequency, and can lie far from the usual one, which rests on the sound waves.", "The dispersion's lines are in the reciprocal axes of the conventional cell, and run from Γ up to the wave that doubles the primitive cell. A point with * is interpolated, which is least sure for the lowest branches, and can make a real mode imaginary. At ζ = 0 the longitudinal modes have their shift for that direction. The moments make some equivalent directions unlike. Each line is only one of those, and its indices don't say which.", "The remaining notes are on the crystal's structure and ground state.", "In our tests on five chlorides and bromides, the gap in r²SCAN with a U was up to 1.5 eV too narrow. We have tested no fluoride, whose gap may be several eV too narrow.", "r²SCAN+U can choose the wrong magnetic order, or give one to a crystal that really has none."], "structure": {"cell": {"a": 5.319, "c": 10.102}, "sites": [["Ag", "2b", 0, 0, 0], ["Zn", "2c", "1/3", "2/3", 0.25], ["Fe", "2d", "2/3", "1/3", 0.25], ["F", "12i", 0.0119, 0.3786, 0.6441]], "relaxed_in": "r²SCAN+U (U = 2.5 eV on Fe)", "starting_structure": "a calculated one from the Alexandria database"}, "values": {"has_imaginary_modes": false, "highest_frequency_cm-1": 524, "optical_frequencies_at_gamma_cm-1": [49, 49, 72, 74, 74, 76, 97, 97, 100, 103, 110, 110, 112, 122, 122, 180, 185, 185, 188, 191, 192, 194, 194, 241, 241, 248, 248, 260, 260, 263, 263, 333, 348, 348, 348, 356, 356, 357, 357, 359, 359, 421, 421, 445, 459, 459, 466, 466, 497, 497, 521], "highest_longitudinal_frequency_at_gamma_cm-1": 524, "frequencies_at_zone_boundary_cm-1": {"A": [29, 29, 29, 29, 48, 48, 88, 88, 88, 88, 100, 100, 108, 108, 115, 115, 115, 115, 183, 183, 190, 190, 190, 190, 193, 193, 245, 245, 245, 245, 261, 261, 261, 261, 349, 349, 351, 351, 351, 351, 358, 358, 358, 358, 421, 421, 463, 463, 463, 463, 497, 497, 521, 521], "M": [30, 38, 49, 54, 70, 73, 74, 76, 79, 80, 86, 109, 124, 125, 128, 138, 147, 158, 159, 162, 170, 179, 180, 184, 185, 191, 220, 231, 242, 245, 275, 276, 289, 295, 317, 323, 346, 348, 366, 368, 383, 387, 389, 390, 422, 425, 428, 441, 474, 477, 495, 497, 499, 522], "L": [43, 43, 48, 48, 62, 62, 76, 76, 83, 83, 99, 99, 125, 125, 132, 132, 152, 152, 160, 160, 174, 174, 184, 184, 188, 188, 225, 225, 244, 244, 275, 275, 293, 293, 318, 318, 347, 347, 366, 366, 378, 378, 403, 403, 423, 423, 432, 432, 472, 472, 497, 497, 511, 511]}, "dispersion_cm-1": {"(ζ, 0, 0)": {"ζ = 0": [0, 0, 0, 49, 49, 72, 74, 74, 76, 97, 100, 103, 104, 110, 110, 112, 121, 121, 180, 185, 188, 191, 192, 194, 194, 203, 241, 241, 248, 251, 260, 260, 263, 264, 333, 348, 348, 348, 356, 356, 357, 358, 359, 414, 421, 421, 445, 459, 459, 466, 497, 497, 521, 524], "ζ = 1/4*": [26, 37, 41, 53, 65, 71, 75, 76, 76, 84, 103, 104, 109, 114, 119, 120, 128, 130, 165, 172, 181, 181, 190, 196, 206, 209, 225, 231, 238, 244, 269, 272, 275, 280, 325, 335, 346, 352, 356, 361, 372, 372, 374, 403, 421, 425, 435, 464, 469, 476, 492, 497, 499, 523], "ζ = 1/2": [30, 38, 49, 54, 70, 73, 74, 76, 79, 80, 86, 109, 124, 125, 128, 138, 147, 158, 159, 162, 170, 179, 180, 184, 185, 191, 220, 231, 242, 245, 275, 276, 289, 295, 317, 323, 346, 348, 366, 368, 383, 387, 389, 390, 422, 425, 428, 441, 474, 477, 495, 497, 499, 522]}, "(ζ, ζ, 0)": {"ζ = 0": [0, 0, 0, 49, 49, 72, 74, 74, 76, 97, 100, 103, 104, 110, 110, 112, 121, 121, 180, 185, 188, 191, 192, 194, 194, 203, 241, 241, 248, 251, 260, 260, 263, 264, 333, 348, 348, 348, 356, 356, 357, 358, 359, 414, 421, 421, 445, 459, 459, 466, 497, 497, 521, 524], "ζ = 1/3*": [53, 53, 56, 56, 77, 77, 78, 78, 82, 82, 89, 90, 108, 125, 133, 133, 149, 149, 155, 155, 169, 169, 192, 192, 207, 208, 216, 216, 226, 232, 288, 289, 291, 291, 314, 314, 340, 348, 374, 374, 385, 385, 389, 398, 421, 421, 430, 430, 484, 493, 493, 499, 499, 504], "ζ = 1/2": [30, 38, 49, 54, 70, 73, 74, 76, 79, 80, 86, 109, 124, 125, 128, 138, 147, 158, 159, 162, 170, 179, 180, 184, 185, 191, 220, 231, 242, 245, 275, 276, 289, 295, 317, 323, 346, 348, 366, 368, 383, 387, 389, 390, 422, 425, 428, 441, 474, 477, 495, 497, 499, 522]}, "(0, 0, ζ)": {"ζ = 0": [0, 0, 0, 49, 49, 72, 74, 74, 95, 97, 97, 100, 103, 110, 110, 112, 121, 121, 180, 185, 185, 189, 191, 192, 194, 194, 241, 241, 248, 248, 260, 260, 263, 263, 347, 348, 348, 348, 356, 356, 357, 357, 359, 359, 421, 421, 459, 459, 466, 466, 497, 497, 509, 521], "ζ = 1/4*": [15, 15, 26, 42, 42, 65, 79, 79, 95, 95, 97, 101, 104, 111, 111, 111, 119, 119, 181, 186, 187, 187, 192, 192, 193, 193, 242, 242, 247, 247, 260, 260, 262, 262, 348, 348, 349, 349, 354, 354, 357, 357, 359, 359, 421, 421, 460, 460, 465, 465, 497, 497, 514, 522], "ζ = 1/2": [29, 29, 29, 29, 48, 48, 88, 88, 88, 88, 100, 100, 108, 108, 115, 115, 115, 115, 183, 183, 190, 190, 190, 190, 193, 193, 245, 245, 245, 245, 261, 261, 261, 261, 349, 349, 351, 351, 351, 351, 358, 358, 358, 358, 421, 421, 463, 463, 463, 463, 497, 497, 521, 521]}}, "density_of_states": {"bin_width_cm-1": 40, "percent_of_modes": [3, 14, 9, 9, 11, 9, 5, 5, 7, 9, 6, 5, 8, 0]}, "mean_frequency_cm-1": 248, "mean_frequency_by_element_cm-1": {"Ag": 82, "Zn": 183, "Fe": 272, "F": 283}, "debye_temperature_of_the_mean_frequency_K": 476, "widest_gap_cm-1": 16, "branch_groups": [{"branches": 30, "range_cm-1": [0, 251], "kinetic_energy_percent": {"F": 54, "Ag": 20, "Zn": 15, "Fe": 11}}, {"branches": 4, "range_cm-1": [260, 295], "kinetic_energy_percent": {"F": 80, "Fe": 11}}, {"branches": 20, "range_cm-1": [311, 524], "kinetic_energy_percent": {"F": 83, "Fe": 12}}], "zero_point_energy_meV_per_atom": 46.1, "vibrational_free_energy_meV_per_atom": {"50 K": 46, "100 K": 42, "200 K": 27, "298 K": 2, "600 K": -113, "1000 K": -323}, "vibrational_entropy_J_per_K_mol_atoms": {"50 K": 3.4, "100 K": 9.3, "200 K": 19.9, "298 K": 28.0, "600 K": 44.1, "1000 K": 56.5}, "isochoric_heat_capacity_J_per_K_mol_atoms": {"50 K": 5.7, "100 K": 11.6, "200 K": 18.7, "298 K": 21.6, "600 K": 24.0, "1000 K": 24.6}, "isochoric_specific_heat_at_298_K_J_per_g_K": 0.566, "mean_on_site_force_constant_N_per_m": {"Ag": 52, "Zn": 176, "Fe": 330, "F": 110}, "rms_displacement_along_one_axis_at_298_K_Å": {"Ag": 0.13, "Zn": 0.122, "Fe": 0.113, "F": 0.143}, "rms_displacement_along_one_axis_at_0_K_Å": {"Ag": 0.048, "Zn": 0.048, "Fe": 0.045, "F": 0.068}, "rms_displacement_by_axis_at_298_K_Å": {"Ag": {"c": 0.118, "perpendicular to c": 0.136}, "Zn": {"c": 0.15, "perpendicular to c": 0.105}, "Fe": {"c": 0.134, "perpendicular to c": 0.101}, "F": {"c": 0.156, "perpendicular to c": 0.137}}}, "ground_state": {"method": "r²SCAN+U", "program": "dft", "energy_above_hull_meV_per_atom": 31, "magnetic_order": "antiferromagnetic"}, "notes_on_the_results": {"notes": ["The zone's boundary is listed only where a wave doubles the cell. The softest mode there has 36% of its kinetic energy on F, 26% on Ag, 21% on Zn and 17% on Fe, and moves the atoms mostly perpendicular to c.", "The forces are those of its calculated antiferromagnetic order at 0 K."]}, "run_times": {"this_property": ["r²SCAN+U single point, 134 runs (spin-polarised): from 22 s (36 atoms, 64 k-points) to 2.6 min (72 atoms, 32 k-points) on 16 vCPUs, summing to 2.5 h.", "PBEsol+U single point, 2 runs (36 atoms, spin-polarised): 10 s (24 k-points) and 21 s (90 k-points) on 16 vCPUs (AMD EPYC).", "PBEsol+U relaxation (36 atoms, 24 k-points, spin-polarised, 5 steps): 16 s on 16 vCPUs (AMD EPYC).", "PBEsol+U single point with band energies, 3 runs (36 atoms, 90 k-points, spin-polarised): from 24 s (bands at 10 k-points) to 47 s (bands at 55 k-points) on 16 vCPUs (AMD EPYC), summing to 1.7 min.", "PBEsol+U DFPT permittivity and Born charges with their ground state (36 atoms, 54 k-points, further k-points of its own for the field's response, spin-polarised): 2.0 min on 16 vCPUs (AMD EPYC).", "phonopy, phonon spectrum and thermal properties from given force constants (18 atoms): 22 s on 4 vCPUs (Intel Xeon).", "phonopy, phonon density of states from given force constants (18 atoms): 9 s on 4 vCPUs (Intel Xeon).", "phonopy, phonon dispersion from given force constants (18 atoms): 1 s on 4 vCPUs (Intel Xeon).", "Together these used 42 vCPU-hours."]}}